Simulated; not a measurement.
{"formula": "Mg2Nb2O7", "space_group": "P-1", "property": "Seebeck coefficient against doping and temperature", "of": {"carriers": "electrons"}, "method": {"name": "Boltzmann equation at a constant relaxation time, on HSE06's bands with spin–orbit coupling, as our own script fitted them to its levels and r²SCAN's", "program": "The DFT code and BoltzTraP2 26.3.1", "known_error": "In our only tests with gaps over 1 eV in r²SCAN, on three oxides and TiCoSb, whose gaps reach 2.2 eV, it fell short of all 14 measured coefficients, typically by a third. Our checks add no k-points between the lines that a note describes, so a value can occasionally be off by several times what they show, above all where many bands cross near an edge, as in a supercell."}, "notes": ["Each mass is that of one parabolic band with as many electrons and the same conductivity or Seebeck coefficient.", "The values without an axis are for grains of all orientations side by side. In so low a symmetry the axes are the conductivity's principal ones, which are found anew at each doping and temperature.", "While one sign of carrier conducts, the coefficient depends on how the relaxation time changes with energy, and not on its length. The second set of values has scattering in proportion to the density of states, which in doped crystals missed measurements by more, nearly always falling short, and sometimes had the wrong sign.", "Doping only moves the Fermi level in the static crystal's bands, which is crude at 10²¹ per cm³. Phonon drag and polarons are left out, and whether the crystal can be so doped or so heated isn't calculated.", "The remaining notes are on the crystal's structure and ground state.", "In a wide-gap oxide of Ti, V, Nb, Ta, Mo or W, the gap in r²SCAN is typically 0 to 15% below the measured edge of absorption, by our tests."], "caution": "Some of these results are doubtful; see the notes after them.", "structure": {"cell": {"a": 5.276, "b": 5.391, "c": 10.373, "alpha": 103.7, "beta": 95.19, "gamma": 100.25}, "sites": [["Mg", "2i", 0.0057, 0.2912, 0.0861], ["Mg", "2i", 0.0092, 0.2887, 0.5722], ["Nb", "2i", 0.3737, 0.3167, 0.8563], ["Nb", "2i", 0.4283, 0.2435, 0.3625], ["O", "2i", 0.1462, 0.4675, 0.7615], ["O", "2i", 0.1606, 0.0787, 0.9183], ["O", "2i", 0.1466, 0.0655, 0.4165], ["O", "2i", 0.2765, 0.5653, 0.5042], ["O", "2i", 0.291, 0.5966, 0.0227], ["O", "2i", 0.3356, 0.3664, 0.2194], ["O", "2i", 0.4418, 0.0598, 0.7056]], "relaxed_in": "r²SCAN", "starting_structure": "a guess, made by putting other elements into another crystal's structure, and relaxing or resizing it with learned potentials"}, "values": {"net_doping_per_cm3": [1e+18, 1e+19, 1e+20, 1e+21], "seebeck_coefficient_microvolt_per_K": {"300 K": [-695, -497, -300, -120], "600 K": [-765, -567, -369, -173], "900 K": [-798, -600, -402, -203]}, "seebeck_coefficient_with_scattering_by_density_of_states_microvolt_per_K": {"300 K": [-651, -453, -257, -80], "600 K": [-728, -530, -332, -138], "900 K": [-775, -577, -379, -184]}, "seebeck_coefficient_by_axis_microvolt_per_K": {"best conducting": {"300 K": [-692, -494, -298, -128], "600 K": [-774, -576, -378, -185], "900 K": [-809, -610, -412, -214]}, "second": {"300 K": [-691, -492, -294, -99], "600 K": [-744, -546, -347, -147], "900 K": [-777, -579, -380, -181]}, "third": {"300 K": [-719, -521, -325, -139], "600 K": [-772, -573, -375, -174], "900 K": [-796, -597, -399, -197]}}, "conductivity_over_relaxation_time_1e18_per_ohm_m_s": {"300 K": [0.0058, 0.058, 0.56, 4.5], "600 K": [0.0036, 0.036, 0.35, 3.1], "900 K": [0.0025, 0.025, 0.24, 2.2]}, "conductivity_over_relaxation_time_by_axis_1e18_per_ohm_m_s": {"best conducting": {"300 K": [0.0094, 0.093, 0.9, 7.1], "600 K": [0.006, 0.06, 0.59, 5.2], "900 K": [0.0043, 0.043, 0.43, 3.9]}, "second": {"300 K": [0.0057, 0.057, 0.55, 4.3], "600 K": [0.0031, 0.031, 0.31, 2.5], "900 K": [0.0019, 0.019, 0.19, 1.7]}, "third": {"300 K": [0.0024, 0.024, 0.23, 2.2], "600 K": [0.0017, 0.017, 0.17, 1.5], "900 K": [0.0012, 0.012, 0.11, 1.0]}}, "fermi_level_above_the_conduction_band_bottom_eV": {"300 K": [-0.16, -0.1, -0.03, 0.04], "600 K": [-0.37, -0.25, -0.13, 0.0], "900 K": [-0.6, -0.42, -0.24, -0.05]}, "conductivity_mass_in_electron_masses": {"300 K": [4.8, 4.9, 5.0, 6.2], "600 K": [7.9, 7.9, 8.0, 9.2], "900 K": [11, 11, 12, 13]}, "seebeck_mass_in_electron_masses": {"300 K": [4.8, 4.8, 4.7, 4.5], "600 K": [4.1, 4.1, 4.1, 3.8], "900 K": [3.5, 3.5, 3.5, 3.3]}, "highest_power_factor_over_relaxation_time_1e10_W_per_m_K2_s": {"300 K": 7.3, "600 K": 9.3, "900 K": 9.1}, "doping_at_that_power_factor_per_cm3": {"300 K": 5e+20, "600 K": 8e+20, "900 K": 1e+21}, "seebeck_coefficient_at_that_power_factor_microvolt_per_K": {"300 K": -173, "600 K": -192, "900 K": -203}, "gap_of_these_bands_eV": 4.99}, "ground_state": {"method": "r²SCAN", "program": "dft", "energy_above_hull_meV_per_atom": 45, "magnetic_order": "none"}, "notes_on_the_results": {"notes": ["The bands are r²SCAN's, corrected by a fit to HSE06's own levels at 40 k-points. Near the edges the fit misses a point that is left out of it by about 2 meV, on average.", "The bands have a gap of 4.99 eV, against a gap of 3.92 eV in r²SCAN with spin–orbit coupling.", "Within 0.3 eV of their bottom, the conduction bands have minima at a point near k = (0.06, 0.39, −0.56) (2 valleys) and at the zone-boundary point k = (0, 0.5, −0.5) (one valley, 0.09 eV higher). Here k is in the reciprocal axes of the conventional cell. Valleys with a barrier of under 15 meV between them count as one. Where two bands cross, the interpolation can make the crossing look like a valley.", "The sums count the calculated bands' states within 1.2 eV of the band edges, with BoltzTraP2's limit on the Fermi function's argument (fd._FD_XMAX) set to 60. For the second set, our script finds the mean squared velocity at each energy in bins of 0.005 meV, on up to eight randomly shifted k-meshes.", "BoltzTraP2 interpolated the bands from 1,140 k-points that symmetry leaves distinct, and misses further points near the edges by about 1 meV. The crystal's lattice planes lie up to 10.0 Å apart, so each k-point near a band edge was put on a line of 16 across the zone, at right angles to those planes. As a check, the sums were repeated with lines of half as many, and with a Fourier series that is smoother from one line to the next, each time with other random shifts. That changes the given tables of Seebeck coefficients and conductivities by 1% or less, with a coefficient's size taken as at least 86 μV/K and at most 500.", "The highest power factor is sought among the dopings of 10¹⁷ to 10²¹ per cm³ that give the coefficient the carriers' own sign, and leave the Fermi level within 0.5 eV of the gap. At 900 K it is still rising at one of those limits.", "The remaining notes are on the crystal's structure and ground state.", "The crystal's relaxation moved far from the starting structure."]}, "run_times": {"this_property": ["r²SCAN+SOC single point with band energies, 4 runs (22 atoms, 40 k-points): from 19 s (bands at 10 k-points) to 57 s (bands at 84 k-points) on 16 vCPUs (AMD EPYC), summing to 2.7 min.", "Gaussian-process model of a hybrid's correction to the bands, 3 runs: 1 to 2 s each on 4 vCPUs (AMD EPYC), summing to 5 s.", "HSE06+SOC single point with band energies, 4 runs (22 atoms, 18 k-points, light settings): from 65 s (bands at 6 k-points) to 73 s (bands at 9 k-points) on 32 vCPUs (AMD EPYC), summing to 4.7 min.", "r²SCAN+SOC single point with band energies, 12 runs (22 atoms, 40 k-points): from 82 s (bands at 83 k-points) to 8.9 min (bands at 82 k-points) on 16 vCPUs (Intel Xeon), summing to 28 min.", "BoltzTraP2, band interpolation and Boltzmann transport, 3 runs (22 atoms, 18 bands): from 28 s (572 irreducible k-points) to 56 s (1,140 irreducible k-points) on 4 vCPUs (AMD EPYC), summing to 2.2 min.", "BoltzTraP2, band interpolation and search for valleys (22 atoms, 18 bands, 157 irreducible k-points): 4 s on 4 vCPUs (AMD EPYC).", "Together these used 11 vCPU-hours."]}}